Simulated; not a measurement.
{"formula": "Re2O5(SO4)2", "space_group": "Pba2", "property": "orbital make-up of the electronic states", "method": {"name": "r²SCAN+rVV10, with Löwdin's projections of the states", "program": "our DFT code", "known_error": "In our tests on 61 crystals, our DFT code and VASP agreed within 0.05 eV on a centre and 1 point on a share nine times in ten, but another choice of orbitals often changes a share by 10 to 60% of itself, and typically moves a centre by 0.1 eV, or by 0.3 for an early metal's d and 0.7 for a metal's p."}, "notes": ["Our DFT code projects the states on free atoms' orbitals, made orthogonal by Löwdin's method, and our own script averages over energy, so counts and shares are approximate.", "A shell's centre is the mean energy of the middle 80% of its filled states, over all its element's atoms, and its marks are the means around their 10% and 90% points. Its count includes its share of the bonds, so a formally empty shell has one too.", "What a shell has below the lowest energy that is counted, as in the 2s bands of N, O and F, is left out, so its count can be short.", "Energies are from the valence-band top, and states are counted down to −12 eV. A shell may have gaps between its marks, so its centre is a mean and needn't be a level. Weight in a distant band can pull a mark far out, and the centre too.", "The shares of the highest filled and the lowest empty state are means over any states that are degenerate with them. Those within 0.3 eV can differ, since a flatter band nearby can outweigh that state.", "The rest of the states lies in shells that aren't named, such as most elements' outer s, or in no orbital, as between the atoms. Most metals' empty p shells aren't projected on, so their neighbours' counts and shares take in part of that weight.", "These states are calculated without spin–orbit coupling, which would split Re 5d.", "The remaining notes are on the crystal's structure and ground state.", "The gap in r²SCAN+rVV10 is typically 20 to 30% too narrow, by our tests.", "With spin–orbit coupling a gap in r²SCAN+rVV10 is usually too narrow, so it needn't be nearer the real one than the gap without."], "values": {"filled_shells": {"Re 5d": {"electrons_per_atom": 3.9, "centre_eV": -4.75, "lower_mark_eV": -7.4, "upper_mark_eV": -2.9}, "S 3p": {"electrons_per_atom": 1.2, "centre_eV": -6.0, "lower_mark_eV": -8.1, "upper_mark_eV": -2.5}, "O 2p": {"electrons_per_atom": 4.7, "centre_eV": -2.73, "lower_mark_eV": -6.7, "upper_mark_eV": -0.4}}, "shares_within_0.3_eV_of_the_valence_band_top_percent": {"O 2p": 97, "Re 5d": 1, "S 3p": 1, "the rest": 2}, "shares_within_0.3_eV_of_the_conduction_band_bottom_percent": {"Re 5d": 52, "O 2p": 44, "the rest": 3}, "shares_of_the_highest_filled_state_percent": {"O 2p": 97, "Re 5d": 1, "the rest": 1}, "shares_of_the_lowest_empty_state_percent": {"Re 5d": 54, "O 2p": 42, "S 3p": 1, "the rest": 4}}, "structure": {"cell": {"a": 8.336, "b": 9.63, "c": 5.871}, "sites": [["Re", "4c", 0.1794, 0.1073, 0], ["S", "4c", 0.1358, 0.8244, 0.3337], ["O", "2a", 0, 0, 0.9217], ["O", "4c", 0.0375, 0.1463, 0.3068], ["O", "4c", 0.1101, 0.258, 0.8959], ["O", "4c", 0.159, 0.6868, 0.1973], ["O", "4c", 0.1808, 0.8062, 0.5639], ["O", "4c", 0.1929, 0.5506, 0.7995], ["O", "4c", 0.2328, 0.9294, 0.2096]], "relaxed_in": "r²SCAN+rVV10", "starting_structure": "a measured one from the Crystallography Open Database"}, "ground_state": {"method": "r²SCAN+rVV10", "program": "our DFT code", "energy_above_hull_meV_per_atom": 0, "magnetic_order": "none"}, "run_times": {"this_property": ["Our DFT code, r²SCAN+rVV10 single point with density of states (34 atoms, 45 k-points, 420-point k-mesh for the density of states): 2.1 min on 16 vCPUs (AMD EPYC)."]}}